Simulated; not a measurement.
{"formula": "Li2BiMnS4", "space_group": "P2/m", "property": "magnetic ground state among collinear orders", "method": {"name": "r²SCAN", "program": "dft", "known_error": "On metals of V to Ni other than oxides and halides in our tests, it told rightly whether a magnet has a net moment or is an antiferromagnet in 82 of 96, made strong magnets' net moments 14% too large on average, and gave moments to 13 of 22 that have no magnetic order. Its competing phases and elements may have used any of our builds. Put on one zero, their energies agreed within 0.13 meV per atom in nine of ten, but about one magnetic run in fifty ended in another state."}, "notes": ["The moments are spins alone, and a site's is that within a sphere whose radius is about 0.4 of its atom's shortest bond.", "A label such as S1 counts that element's sites, in the structure's order.", "The values with spin–orbit coupling rest on a further run, with no atom moved and the spins started along c. All the others leave it out.", "The polarisation is averaged over about 0.1 eV.", "Moments that are too large can reverse the polarisation's sign, as they do in iron.", "In our tests r²SCAN made most magnetic metals' net moments too large, a few by over half. A weak moment can be several times too large, and even a large one may not be real.", "Without a U, r²SCAN can turn an insulating sulfide or selenide with moments into a metal, as r²SCAN did GaV₄S₈ in our tests, though most such metals had no gap in HSE06 either."], "caution": "Some of these results are doubtful; see the notes after them.", "structure": {"cell": {"a": 6.512, "b": 3.772, "c": 6.581, "beta": 109.67}, "sites": [["Li", "1a", 0, 0, 0], ["Li", "1f", 0, 0.5, 0.5], ["Bi", "1e", 0.5, 0.5, 0], ["Mn", "1g", 0.5, 0, 0.5], ["S", "2m", 0.2533, 0, 0.7133], ["S", "2n", 0.2578, 0.5, 0.2713]], "relaxed_in": "r²SCAN", "starting_structure": "a calculated one from the Alexandria database"}, "values": {"magnetic_order": "ferromagnetic", "kind_of_order_is_decided_in_this_method": true, "net_moment_μB_per_formula_unit": 4.0, "magnetisation_T": 0.31, "site_moments_μB": {"Mn": 3.93, "S1": -0.05, "S2": -0.06}, "spin_polarisation_at_fermi_level_percent": 96, "with_spin_orbit": {"sizes_of_spin_moments_μB": {"Mn": 3.93}, "net_spin_moment_μB_per_formula_unit": 4.0}, "without_it_on_the_same_k_points": {"sizes_of_spin_moments_μB": {"Mn": 3.93}, "net_spin_moment_μB_per_formula_unit": 4.0}, "list_of_orders": [{"order": "parallel spins", "energy_meV_per_magnetic_atom": 0}, {"order": "spins opposed in none of the Mn–Mn pairs at 3.77 Å, none at 6.51 Å and half at 6.58 Å", "energy_meV_per_magnetic_atom": 16.5}, {"order": "spins opposed in all of the Mn–Mn pairs at 3.77 Å, all at 6.51 Å and all at 6.58 Å", "energy_meV_per_magnetic_atom": 26}, {"order": "spins opposed in none of the Mn–Mn pairs at 3.77 Å, none at 6.51 Å and all at 6.58 Å", "energy_meV_per_magnetic_atom": 28}]}, "ground_state": {"method": "r²SCAN", "program": "dft", "energy_above_hull_meV_per_atom": 73}, "notes_on_the_results": {"notes": ["By their coarse meshes of k-points, the list's energies can be several meV off.", "This is the lowest state found from nine collinear starts. The list's distances and energies, per Mn, are from rougher runs with fewer k-points, on the structure relaxed from parallel spins. With the full k-points, and relaxed only where that promised a gain, the best other state of short period (spins opposed in all of the pairs at 3.77 Å, all at 6.51 Å and all at 6.58 Å) lies 28 meV per Mn higher. An order that turns over less often, as with two layers up and two down, or unevenly, as with one spin in four, lies closer to parallel spins, at +17.9 meV per Mn with the full k-points, but isn't counted as the best other state. The list leaves out further states, from +40 up.", "The minority spin has a gap of 1.71 eV, with the Fermi level within 0.05 eV of its lower edge."]}}